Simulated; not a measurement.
{"formula": "Ag2B2SeS3", "space_group": "C2", "property": "point defect", "of": {"defect": "F on S's site", "site": ["S", "4c", 0.2593, 0.2235, 0.3529]}, "method": {"name": "r²SCAN supercell at one k-point, searched from several starting structures in PBEsol, corrected for its size, and set against HSE06's band edges", "program": "VASP 6.6.1, with our DFT code for the band edges and the permittivity, and pydefect 0.10.1 for the correction"}, "notes": ["Charges from +1 to −1 were calculated, in a supercell of 48 atoms whose images lie 9.8 Å apart. There, at one mean-value k-point, away from Γ, VASP relaxed twelve defect structures with PBEsol, and then, with r²SCAN, the best at each charge that the defect held. A relaxation stops, often at its first step in the second functional, once it is predicted to gain under 4 meV more in the first or 8 meV in the second, and that gain is counted. One that runs out of steps may have up to 50 meV left. The size correction (after Kumagai and Oba) uses a static permittivity of 9.3 to 10.5 by axis. Of two sites it is on the one that is lowest at a charge of +1, by 0.38 eV in PBEsol. Its other charges were started only there, and on another site its levels may differ.", "The remaining notes are on the crystal's structure and ground state.", "r²SCAN puts Cu's and Ag's filled d levels too high, so such a compound's gap is typically 0.6 to 1.1 eV too narrow, and can close."], "caution": "Some of these results are doubtful; see the notes after them.", "values": {"host_band_gap_eV": 2.75, "stable_charges": [1, 0, -1], "transition_levels": [{"charges": "+1/0", "above_valence_band_eV": 1.49, "below_conduction_band_eV": 1.26}, {"charges": "0/-1", "above_valence_band_eV": 2.35, "below_conduction_band_eV": 0.39}], "formation_energy_with_fermi_level_at_valence_band_top_eV": {"+1": -0.17, "0": 1.32, "-1": 3.67}, "formation_energy_with_fermi_level_in_mid_gap_eV": 1.21, "growth_for_these_energies": {"favours_the_defect": "most", "chemical_potentials_from_elements_at_0_K_eV": {"F": -3.87, "S": -0.58}, "in_equilibrium_with": ["the phases into which the crystal would decompose, in its place", "solid B₂S₃ from our own calculations", "solid BF₃ from the Materials Project", "solid BS from our own calculations"]}, "unpaired_electrons": {"+1": 0, "0": 1, "-1": 0}, "capture_of_a_carrier": {"charge_before": 0, "captures": "hole", "zero_phonon_line_eV": 1.49, "relaxation_energy_eV": 0.48, "mean_phonon_energy_meV": 32, "huang_rhys_factor": null, "classical_barrier_to_nonradiative_capture_eV": 0.53, "emission_peak_if_radiative_eV": 1.01, "emission_width_at_300_K_eV": 0.39}}, "structure": {"cell": {"a": 10.075, "b": 5.472, "c": 5.699, "beta": 121.21}, "sites": [["Ag", "4c", 0.1391, 0, 0.8991], ["B", "4c", 0.1289, 0.463, 0.3893], ["Se", "2a", 0, 0.6348, 0], ["S", "2b", 0, 0.296, 0.5], ["S", "4c", 0.2593, 0.2235, 0.3529]], "relaxed_in": "r²SCAN", "starting_structure": "a guess, made by putting other elements into a known structure and scaling its cell"}, "ground_state": {"method": "r²SCAN", "program": "our DFT code", "energy_above_hull_meV_per_atom": 83, "magnetic_order": "none"}, "notes_on_the_results": {"notes": ["Aligned by the mean electrostatic potential, HSE06's valence-band top lies 0.46 eV below r²SCAN's, and its conduction-band bottom 0.12 eV above r²SCAN's, whose gap is 2.17 eV with the supercell's settings. Unless it is said below, a deep level stays put while those edges move, so its depth changes by that edge's shift.", "At a charge of +1, it has 1 B at 1.38 Å and 1 Ag at 2.61 Å, where S had 2 B at 1.94 Å and 2 Ag at 2.53 to 2.63 Å (of which 1 Ag is now 3.20 Å away and 1 B is now 3.15 Å away), and lies 0.8 Å off the site, and one B atom has moved 0.8 Å away from the defect's site. At a charge of 0, with one unpaired electron and 56% of the atoms' spin on one B and one Ag, it has 1 B at 1.38 Å and 1 Ag at 2.61 Å, where S had 2 B at 1.94 Å and 2 Ag at 2.53 to 2.63 Å (of which 1 Ag is now 3.35 Å away and 1 B is now 3.42 Å away), and lies 0.9 Å off the site, and one B atom has moved 1.0 Å away from the defect's site. At a charge of −1, it has 1 B at 1.37 Å and 2 Ag at 2.45 to 2.55 Å, where S had 2 B at 1.94 Å and 2 Ag at 2.53 to 2.63 Å (of which 1 B is now 3.01 Å away), and lies 0.9 Å off the site, and one Ag atom has moved 1.1 Å towards the defect's site.", "These energies put the crystal 83 meV per atom above its competing phases of other formulas, so it is taken as level with them, which narrows the chemical potentials' range or fixes them.", "At a charge of 0 the defect can capture a hole from the valence-band top, which frees 1.49 eV. The atoms then move, by 7.2 amu^½ Å in mass-weighted distance, and give 0.48 eV to phonons, so the emission peaks at 1.01 eV. Of that relaxation, 0.04 eV is the correction for the cell's size, mostly for the ions' polarisation beyond it. The motion and its forces are only those within the cell. By the forces that set off that motion, the phonons' mean energy is 32 meV, and so the Huang–Rhys factor is 15. That makes the band 0.29 eV wide at half its height in the cold, and 0.39 eV at 300 K. The two states' parabolas cross 0.53 eV up, which is the classical barrier to capture without light. Any error in HSE06's gap passes into these energies. Stiff modes rule the phonons' mean energy, and far softer ones the atoms' motion, so that Huang–Rhys factor can't be trusted. In our tests in GaN, this method's emission peaks were 0.15 to 0.9 eV too low.", "F₂ is taken as no richer than at 1000 K and 1 bar, and all else is at 0 K. With the Fermi level less than 0.17 eV above the valence-band top its energy is below zero, so it would form until it had pushed the Fermi level back. No growth is in equilibrium with so unstable a crystal. Its own atoms' chemical potentials are on average 0.08 eV higher than those that are used, and one element's may be many times that, which would shift the formation energies, but not the levels.", "Only the nearest neighbours are listed, so longer bonds may be left out. HSE06 often makes so wide a gap too narrow, by a few tenths of an eV or, in the widest, by over 2 eV, so levels may lie further from one edge or both than is given, and one just inside the true gap may be missed. The edges' error also passes into the formation energies of charged states, and of those with a shallow or localised carrier."], "on_the_method": {"known_error": "Twenty donors' levels were 0.15 eV from measured ones on average, but the seven deeper than 0.1 eV were 0.4 off and the worst 1.4; formation energies were 0.5 eV off for Schottky and Frenkel pairs, nearly all in halides, and a like calculation of neutral oxygen vacancies was 0.8 eV off."}}, "run_times": {"this_property": ["Our DFT code, r²SCAN single point (8 atoms, 72 k-points): 8 s on 4 vCPUs (Intel Xeon).", "Our DFT code, HSE06 single point with band energies (8 atoms, 75 k-points, bands at 6 k-points): 50 s on 16 vCPUs (Intel Xeon).", "Our DFT code, r²SCAN single point with band energies (8 atoms, 135 k-points, bands at 4 k-points): 12 s on 4 vCPUs (Intel Xeon).", "Our DFT code, r²SCAN DFPT Γ-point phonons, permittivity and Born charges with their ground state (8 atoms, 120 k-points, further k-points of its own for the field's response): 37 s on 16 vCPUs (AMD EPYC).", "pydefect, finite-size charge corrections, 13 runs: 2 s each on 4 vCPUs (Intel Xeon), summing to 26 s.", "Its runs, timed or not, include those on the perfect crystal, and any on an element, but not those behind its hull of competing phases."]}}